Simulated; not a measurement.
{"formula": "Cs2W3O9(TeO3)", "space_group": "P6_3", "property": "relaxed structure and ground state", "method": {"name": "PBEsol", "program": "dft", "in_general": "The crystal is relaxed with density functional theory in a plane-wave PAW code, using PBEsol, a GGA functional, with spin. DFT starts from a learned potential's guess (PET-MAD or PET-OMat) where that lies near the starting structure, and from the starting structure too where the guess goes far. A few collinear magnetic orders are tried wherever a moment survives, and the relaxation keeps the starting symmetry unless such an order lowers it. All this is at 0 K, for perfectly ordered crystals, without zero-point energy, spin–orbit coupling, a Hubbard U or long-range dispersion forces."}, "structure": {"cell": {"a": 7.338, "c": 12.352}, "sites": [["Cs", "2b", "1/3", "2/3", 0], ["Cs", "2b", "1/3", "2/3", 0.3638], ["W", "6c", 0.1485, 0.3376, 0.6655], ["Te", "2a", 0, 0, 0.4265], ["O", "6c", 0.0908, 0.5488, 0.6298], ["O", "6c", 0.1212, 0.2472, 0.1741], ["O", "6c", 0.1268, 0.864, 0.5005], ["O", "6c", 0.1929, 0.3828, 0.8052]], "relaxed_in": "PBEsol", "starting_structure": "a measured one from the Crystallography Open Database", "before_relaxation": {"space_group": "P6_3", "cell": {"a": 7.328, "c": 12.408}, "sites": [["Cs", "2b", "1/3", "2/3", 0], ["Cs", "2b", "1/3", "2/3", 0.3569], ["W", "6c", 0.1459, 0.3387, 0.6635], ["Te", "2a", 0, 0, 0.4269], ["O", "6c", 0.0883, 0.5483, 0.6253], ["O", "6c", 0.1226, 0.2493, 0.1731], ["O", "6c", 0.1284, 0.8664, 0.4988], ["O", "6c", 0.1942, 0.39, 0.8012]]}}, "values": {"volume_Å3_per_atom": 16.0, "density_g_per_cm3": 6.56, "formation_energy_eV_per_atom": -2.078, "band_gap_eV": 2.81, "least_direct_gap_eV": 2.81, "magnetic_order": "none"}, "measured": ["Measured at an unlisted temperature: a = 7.328 Å and c = 12.408 Å (Zhao et al., Crystal Growth & Design, 2015; COD 4513481). The relaxed volume is 0.2% smaller. In the measured cell, the relaxed fractional coordinates put every atom within 0.06 Å of its measured place."], "notes_on_the_results": {"notes": ["Relaxed Cs₂W₃O₉(TeO₃): space group P6_3, 36 atoms in the primitive cell, 16.00 Å³ per atom, 6.56 g/cm³", "Neighbours: Cs1 has 15 O at 3.01 to 3.73 Å. Cs2 has 15 O (3 at 3.07 and 12 at 3.55 to 3.76 Å) [3 more O at 3.95 Å]. W has 6 O at 1.76 to 2.10 Å [WO₆ octahedron, uneven bonds, angles 81 to 100°]. Te has 3 O at 1.90 Å [TeO₃ trigonal pyramid]. O1 has 2 W at 1.85 and 2.01 Å (140° apart) and 1 Cs at 3.14 Å. O2 has 2 W at 1.84 and 2.02 Å (150° apart) and 2 Cs at 3.43 and 3.55 Å. O3 has 1 Te at 1.90 Å, 1 W at 2.10 Å (Te–O–W 132°) and 3 Cs (1 at 3.07, 1 at 3.66 and 1 at 3.73 Å). O4 has 1 W at 1.76 Å and 3 Cs (1 at 3.01, 1 at 3.74 and 1 at 3.76 Å). The shortest W–W distance is 3.63 Å.", "Formation energy: −2.078 eV per atom, from bcc Cs (space group Im-3m), bcc W (space group Im-3m), trigonal Te (space group P3_121) and O₂ molecules.", "Magnetism: no moments survive from a start with parallel spins.", "Band gap (PBEsol): 2.81 eV, direct, at K. The conduction bands are as low at Γ, to within 0.01 eV."]}, "run_times": {"this_calculation": ["The learned potential PET-MAD, first guess at the structure, which DFT may not use (36 atoms): 14 s on 4 vCPUs (Intel Xeon).", "PBEsol single point (36 atoms, 18 k-points, spin-polarised): 50 s on 4 vCPUs (AMD EPYC).", "PBEsol relaxation, 2 runs (36 atoms): 16 s (75 k-points, 2 steps) and 19 s (18 k-points, 7 steps) on 16 vCPUs (AMD EPYC).", "PBEsol relaxation (36 atoms, 18 k-points, 8 steps): 1.9 min on 4 vCPUs (Intel Xeon).", "PBEsol single point with band energies, 2 runs (36 atoms, 18 k-points): 15 s (bands at 25 k-points) and 28 s (bands at 31 k-points) on 16 vCPUs (AMD EPYC).", "Together these used 33 vCPU-minutes."]}}